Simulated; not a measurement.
{"material": "amorphous Al₇₃Y₂₁Si₆ oxynitride with 31% N", "family": "silicate glasses and oxynitrides", "design": {"base": "Al", "second": "Si", "second_percent": 6, "third": "Y", "third_percent": 21, "fourth": null, "fourth_percent": 0, "nitrogen": 31}, "nominal_atomic_percent": {"Al": 31.4, "N": 17.66, "O": 39.32, "Si": 2.58, "Y": 9.03}, "method": "One cell of this glass, which learned potentials quenched from the melt and DFT then relaxed. One cell's values scatter about the glass's. Springs kept the hot anions from pairing. So fast a quench leaves more disorder than a real glass has, and the composition may really crystallise or unmix. VASP then calculated the cells in r²SCAN+rVV10 at one k-point, without spin. A cell counts as relaxed if no force is over 0.15 eV/Å. A learned potential proposes how the ions follow a strain or a field, and directions in which it slides are pinned. That can leave one cell's modulus a fifth too high. The moduli are Voigt's averages, an upper bound. Neighbours are counted within 1.32 times the cation's usual distance to its three nearest anions, and their means are over the cations. The mean bond length averages each kind of bond's median. The formation energy is from the elements' crystals and molecules, whose runs had their own cutoff and k-meshes, with no correction. The electrons' responses are plain r²SCAN's. The spectrum is of independent electrons on a finer mesh, with the empty bands raised by HSE06's shift. Tauc's line is fitted where α is 30,000 to 200,000 per cm, and no gap is given where it ends well below the cells' lowest transitions. The index is at 633 nm, from ε∞ in a finite field, with that spectrum's dispersion.", "check_against_measurements": {"summary": "Against measurements on dense films and bulk glasses of oxides and oxynitrides, this method's mean error, and its root-mean-square error in a change, were: density 1% low and 5% (45 cases); Young's modulus 18% low and 21% (29 cases); index 1% high and 3% (34 cases); dielectric constant κ 3% low and 37% (76 cases); Tauc gap 13% low and 23% (31 cases, and 1 with no value). Over amorphous materials of all sorts, they were 1% high and 2% for 50 bond lengths, and 1% high and 13% for 53 coordination numbers. No formation energy or thermal conductivity was compared.", "properties": {"density": {"bar": "met", "least_change_taken_as_resolved": "12%"}, "Young's modulus": {"bar": "missed, with an error in a change of 21% (23% among films), against a bar of 11% and 64% for predicting no change", "least_change_taken_as_resolved": "26%"}, "refractive index": {"bar": "missed, with an error in a change of 4.1% among films, against a bar of 3.5% and 19% for predicting no change", "least_change_taken_as_resolved": "7%"}, "dielectric constant κ": {"bar": "missed, with an error in a change of 37% (45% among films), against a bar of 15% and 90% for predicting no change", "least_change_taken_as_resolved": "45%"}, "Tauc gap": {"bar": "missed, with an error in a change of 23%, against a bar of 9% and 39% for predicting no change", "least_change_taken_as_resolved": "26%"}, "mean bond length": {"bar": "missed, with an error in a change of 2.7% among films, against a bar of 2% and 22% for predicting no change", "least_change_taken_as_resolved": "4%"}, "mean coordination number": {"bar": "missed, with an error in a change of 13% (15% among films), against a bar of 10% and 69% for predicting no change", "least_change_taken_as_resolved": "17%"}}}, "atoms_in_the_cell": {"Al": 32, "N": 17, "O": 40, "Si": 2, "Y": 9}, "density_g_per_cm3": 3.546, "youngs_modulus_gpa": 132.236, "mean_coordination": 4.535, "mean_bond_length_angstrom": 1.967, "formation_energy_ev_per_atom": -2.694, "bulk_modulus_gpa": 109.372, "shear_modulus_gpa": 50.919, "failures": [], "structure_from_the_learned_potential": {"cubic_cell_side_angstrom": 10.684, "positions_angstrom": {"Al": [[2.456, 8.567, 5.533], [5.29, 4.456, 9.519], [4.085, 10.65, 0.588], [2.761, 2.736, 0.219], [2.329, 4.013, 8.079], [3.479, 6.329, 10.663], [4.063, 6.626, 7.411], [5.253, 8.967, 6.353], [9.402, 4.454, 5.366], [5.453, 1.617, 9.436], [0.361, 2.418, 9.812], [4.817, 4.136, 1.411], [4.534, 1.494, 3.096], [2.671, 8.638, 9.669], [4.892, 3.582, 6.83], [7.966, 3.022, 10.164], [1.32, 5.624, 6.378], [10.103, 6.175, 3.571], [6.348, 7.137, 0.888], [2.694, 3.766, 4.586], [7.569, 4.945, 2.28], [7.649, 3.184, 7.277], [0.497, 6.76, 8.957], [1.955, 5.362, 2.043], [10.252, 7.662, 5.959], [9.815, 4.73, 8.521], [5.427, 8.974, 9.225], [2.521, 8.388, 2.073], [5.953, 3.576, 4.365], [4.952, 9.457, 3.281], [0.144, 9.208, 3.574], [6.984, 0.785, 5.1]], "N": [[0.74, 8.831, 5.241], [10.586, 5.892, 5.316], [0.183, 5.466, 2.09], [0.431, 0.409, 3.677], [6.264, 1.882, 3.843], [5.17, 0.069, 2.054], [5.879, 4.837, 2.999], [2.083, 2.525, 9.063], [4.721, 2.98, 10.528], [0.931, 5.205, 8.158], [4.049, 7.64, 8.987], [9.499, 3.152, 9.272], [0.862, 8.891, 1.901], [4.156, 4.826, 8.005], [5.249, 5.713, 0.257], [4.611, 10.626, 9.517], [9.488, 7.878, 3.309]], "O": [[3.927, 2.997, 2.45], [10.679, 0.693, 9.941], [7.085, 1.469, 10.201], [9.322, 1.296, 1.793], [8.493, 7.833, 6.179], [2.114, 4.044, 6.237], [5.152, 7.213, 5.992], [9.522, 6.256, 9.487], [9.753, 2.82, 4.928], [2.736, 1.023, 0.837], [2.644, 5.241, 3.691], [3.113, 6.766, 1.767], [7.729, 1.555, 6.546], [6.345, 9.116, 7.699], [1.712, 7.176, 10.168], [10.665, 7.746, 7.658], [3.589, 9.505, 6.53], [1.573, 1.097, 6.053], [3.401, 8.561, 3.746], [2.632, 6.867, 6.273], [2.803, 4.649, 0.612], [4.874, 2.031, 7.692], [3.324, 0.704, 4.107], [6.686, 8.31, 10.29], [7.835, 3.535, 1.214], [8.685, 4.926, 3.72], [9.708, 10.23, 7.76], [8.849, 4.482, 7.023], [7.866, 6.445, 1.416], [8.325, 10.46, 4.56], [1.609, 9.77, 8.836], [9.954, 8.894, 9.975], [3.329, 9.037, 0.623], [6.495, 3.899, 6.092], [6.849, 3.761, 8.853], [1.617, 2.667, 3.837], [0.9, 2.726, 0.826], [5.823, 7.946, 2.68], [4.326, 3.584, 5.145], [5.819, 9.829, 4.882]], "Si": [[1.769, 1.105, 4.41], [10.653, 10.045, 9.052]], "Y": [[0.662, 0.388, 1.37], [4.489, 6.405, 3.87], [7.688, 8.388, 4.292], [9.968, 7.377, 1.021], [10.282, 3.043, 2.686], [9.932, 0.743, 5.79], [2.962, 0.728, 7.789], [7.259, 1.25, 1.747], [8.433, 8.3, 8.339]]}}, "structure_relaxed_by_dft": {"cubic_cell_side_angstrom": 10.675, "positions_angstrom": {"Al": [[2.458, 8.564, 5.521], [5.295, 4.447, 9.509], [4.093, 10.627, 0.588], [2.791, 2.734, 0.251], [2.33, 4.013, 8.096], [3.484, 6.319, 10.644], [4.055, 6.626, 7.409], [5.252, 8.963, 6.352], [9.391, 4.454, 5.362], [5.45, 1.609, 9.422], [0.381, 2.427, 9.829], [4.844, 4.131, 1.403], [4.516, 1.496, 3.079], [2.675, 8.63, 9.665], [4.879, 3.588, 6.822], [7.963, 3.009, 10.16], [1.306, 5.628, 6.396], [10.09, 6.175, 3.566], [6.343, 7.127, 0.896], [2.668, 3.785, 4.606], [7.569, 4.944, 2.28], [7.633, 3.176, 7.255], [0.493, 6.767, 8.957], [1.951, 5.348, 2.026], [10.25, 7.672, 5.949], [9.802, 4.729, 8.527], [5.427, 8.961, 9.225], [2.525, 8.37, 2.071], [5.947, 3.587, 4.359], [4.958, 9.436, 3.282], [0.141, 9.207, 3.565], [6.957, 0.774, 5.084]], "N": [[0.743, 8.842, 5.227], [10.573, 5.891, 5.312], [0.172, 5.458, 2.084], [0.425, 0.421, 3.657], [6.23, 1.887, 3.841], [5.172, 0.06, 2.058], [5.871, 4.834, 2.984], [2.096, 2.52, 9.074], [4.735, 2.974, 10.513], [0.925, 5.198, 8.171], [4.052, 7.624, 8.994], [9.508, 3.161, 9.3], [0.863, 8.873, 1.903], [4.151, 4.829, 8.009], [5.257, 5.702, 0.251], [4.611, 10.611, 9.505], [9.485, 7.881, 3.304]], "O": [[3.913, 2.987, 2.397], [0.01, 0.703, 9.919], [7.081, 1.459, 10.187], [9.319, 1.273, 1.757], [8.492, 7.844, 6.175], [2.103, 4.044, 6.256], [5.14, 7.206, 5.987], [9.498, 6.268, 9.465], [9.721, 2.815, 4.919], [2.754, 1.008, 0.846], [2.621, 5.245, 3.684], [3.117, 6.75, 1.763], [7.704, 1.542, 6.532], [6.341, 9.089, 7.7], [1.718, 7.165, 10.161], [0.001, 7.738, 7.642], [3.588, 9.493, 6.526], [1.545, 1.103, 6.055], [3.4, 8.554, 3.748], [2.621, 6.863, 6.275], [2.795, 4.649, 0.589], [4.861, 2.037, 7.679], [3.315, 0.734, 4.118], [6.683, 8.302, 10.293], [7.81, 3.525, 1.221], [8.668, 4.935, 3.728], [9.708, 10.224, 7.741], [8.849, 4.464, 7.024], [7.865, 6.436, 1.416], [8.3, 10.463, 4.507], [1.618, 9.757, 8.824], [9.964, 8.885, 9.961], [3.336, 9.02, 0.625], [6.487, 3.903, 6.083], [6.856, 3.758, 8.839], [1.605, 2.683, 3.849], [0.926, 2.717, 0.855], [5.821, 7.925, 2.674], [4.316, 3.64, 5.131], [5.811, 9.823, 4.882]], "Si": [[1.751, 1.118, 4.409], [10.653, 10.043, 9.034]], "Y": [[0.678, 0.37, 1.357], [4.47, 6.391, 3.872], [7.679, 8.369, 4.278], [9.964, 7.364, 1.019], [10.27, 3.014, 2.689], [9.904, 0.732, 5.779], [2.95, 0.729, 7.781], [7.257, 1.236, 1.748], [8.428, 8.286, 8.337]]}}, "run_times": ["melt and quench on the learned potential PET-MAD-S 1.6 (with VASP's single points, to correct its pressure), 6 runs (100 atoms): 2,697 to 6,159 s each on 4 vCPUs (AMD EPYC, Intel Xeon).", "r²SCAN+rVV10 relaxation in VASP, 6 runs (100 atoms): 226 to 430 s each on 16 vCPUs (AMD EPYC, Intel Xeon).", "r²SCAN response to a field in VASP, 4 runs (100 atoms): 1,004 to 1,939 s each on 16 vCPUs (AMD EPYC, Intel Xeon).", "r²SCAN+rVV10 force constants in VASP, 4 runs (100 atoms): 459 to 830 s each on 16 vCPUs (AMD EPYC, Intel Xeon).", "r²SCAN+rVV10 elastic constants in VASP, 6 runs (100 atoms): 644 to 913 s each on 16 vCPUs (AMD EPYC, Intel Xeon).", "HSE06 levels in VASP, 4 runs (100 atoms): 139 to 215 s each on 16 vCPUs (AMD EPYC).", "r²SCAN optical spectrum in VASP, 4 runs (100 atoms): 428 to 762 s each on 16 vCPUs (AMD EPYC, Intel Xeon)."]}